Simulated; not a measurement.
{"formula": "BaBiO3", "space_group": "C2/m", "property": "effective masses", "method": {"name": "r²SCAN without spin–orbit coupling or phonons, as the bare bands' conductivity masses, averaged over each edge's carriers at 300 K", "program": "The DFT code and BoltzTraP2 26.3.1"}, "notes": ["A carrier's mass is the harmonic mean over directions.", "The distance to the next band is the least at one k-point, among the states within 0.1 eV of the edge.", "Spin–orbit coupling on its heavy atoms can change the masses markedly.", "Coordinates of k are in the reciprocal axes of the conventional cell."], "caution": "Some of these results are doubtful; see the notes after them.", "values": {"electron_mass_mₑ": 0.25, "electron_masses_by_direction_mₑ": {"at 9° from the normal to the ab plane": 0.16, "at 9° from a": 0.32, "along b": 0.37}, "electron_density_of_states_mass_mₑ": 0.32, "effective_density_of_conduction_states_at_300_K_per_cm3": 4.5e+18, "conduction_bottom_at": "zone-boundary point k = (0, 0, 0.5)", "distance_to_the_next_conduction_band_eV": 4.21, "hole_mass_mₑ": 0.67, "hole_masses_by_direction_mₑ": {"along b": 0.49, "at 2° from c": 0.49, "at 2° from the normal to the bc plane": 2.6}, "hole_density_of_states_mass_mₑ": 2.8, "effective_density_of_valence_states_at_300_K_per_cm3": 1.1e+20, "valence_top_at": "near k = (0.02, 0.49, −0.5)", "distance_to_the_next_valence_band_eV": 1.44}, "structure": {"cell": {"a": 10.641, "b": 6.15, "c": 6.207, "beta": 125.33}, "sites": [["Ba", "4i", 0.2489, 0, 0.7425], ["Bi", "2a", 0, 0, 0], ["Bi", "2d", 0, 0.5, 0.5], ["O", "4i", 0.2606, 0, 0.1886], ["O", "8j", 0.0396, 0.2577, 0.3011]], "relaxed_in": "r²SCAN", "starting_structure": "a measured one from the Crystallography Open Database"}, "ground_state": {"method": "r²SCAN", "program": "dft", "energy_above_hull_meV_per_atom": 0, "magnetic_order": "none"}, "notes_on_the_results": {"notes": ["The gap of these bands, 0.29 eV, is well under HSE06's with spin–orbit coupling, 0.59, so a light band's mass is probably too light.", "The remaining notes are on the crystal's structure and ground state.", "In r²SCAN, a gap as narrow as this crystal's is often half the real one, or less."], "on_the_method": {"known_error": "These bands' gap is far from HSE06's, which our tests don't cover, and a light band's mass can then be off by a factor of two or more."}}, "run_times": {"this_property": ["r²SCAN single point with band energies, 2 runs (10 atoms, 5×5×5 k-mesh): 6 s (bands at 1 k-point) and 10 s (bands at 88 k-points) on 4 vCPUs (AMD EPYC).", "r²SCAN single point with band energies, 4 runs (10 atoms, 5×5×5 k-mesh): from 13 s (bands at 283 k-points) to 15 s (bands at 320 k-points) on 16 vCPUs (Intel Xeon), summing to 54 s.", "BoltzTraP2, band interpolation and Boltzmann transport (10 atoms, 2 bands, 599 irreducible k-points): 7 s on 4 vCPUs (AMD EPYC).", "Together these used 16 vCPU-minutes."]}}